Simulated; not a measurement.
{"formula": "NaSmTiO4", "space_group": "P4/nmm", "property": "large polarons", "method": {"name": "r²SCAN, by Fröhlich's model and Feynman's solution of it, from the band masses, the Born charges and the vibrations at Γ", "program": "our DFT code", "known_error": "In our tests on six simple semiconductors and halides, the electrons' coupling lay within 20% of the value that follows from measurements in five (listed by Devreese, arXiv:cond-mat/0004497) and was half of it in CuCl (whose measured phonon we took from memory), and holes, edges of d or f bands and compounds of Pb, Bi or Po weren't tested; none of those tests used our PAW files with 4f in the core."}, "notes": ["With 4f held in the core, the band edges are those of the other electrons, and the real crystal may have a 4f level between them.", "Masses are in electron masses, at the polar phonons' energy from each band edge, and α is the Fröhlich coupling. The model leaves out short-range forces, which can trap a carrier whatever its α.", "Here k is in the reciprocal vectors of the cell that is given.", "The remaining notes are on the crystal's structure and ground state.", "Sm is calculated as trivalent, with its 4f electrons held in the core, so their moment and levels are left out. Its PAW file is pslibrary's, regenerated with an added f projector that was set by agreement with VASP.", "Sm's empty 4f level may really lie below the conduction band, and narrow the gap.", "The gap in r²SCAN is usually too narrow, unless a real 4f level lies inside it."], "structure": {"origin_choice": 2, "cell": {"a": 3.703, "c": 12.916}, "sites": [["Na", "2c", 0.25, 0.25, 0.0824], ["Sm", "2c", 0.25, 0.25, 0.3927], ["Ti", "2c", 0.25, 0.25, 0.7698], ["O", "2c", 0.25, 0.25, 0.5687], ["O", "2c", 0.25, 0.25, 0.9053], ["O", "4f", 0.75, 0.25, 0.2687]], "relaxed_in": "r²SCAN", "starting_structure": "a calculated one from the Materials Project"}, "values": {"electron_frohlich_coupling": null, "electron_polaron_binding_meV": null, "electron_polaron_mass_m_e": null, "hole_frohlich_coupling": 7.54, "hole_polaron_binding_meV": null, "hole_polaron_mass_m_e": null, "mean_longitudinal_polar_phonon_meV": 64}, "ground_state": {"method": "r²SCAN", "program": "our DFT code", "energy_above_hull_meV_per_atom": 9, "magnetic_order_without_4f_moments": "none"}, "notes_on_the_results": {"notes": ["ε∞ is 4.15 and ε₀ is 24.9, and 1/ε∞ − 1/ε₀, as a mean over directions, is 0.197. The longitudinal polar modes that screen most lie between 24 and 109 meV. One mean stands for them only roughly.", "Electrons, at Γ: by our interpolation, one of their bands is flat, or curves the other way, in some direction, so no mass is given, and the model isn't applied.", "Holes, at a point near k = (0.15, 0, 0): the conductivity mass is 6.0, and α uses ⟨√m⟩² = 6.4. Summed over the polar modes, α is 7.54, and with a mean phonon of 64 meV the length √(ħ/2mω) is 3.1 Å. The polaron is bound by 570 meV, and its mass is 190. With the band's anisotropy, the coupling adds to the polaron's mass, to first order, as α = 9.46 would in a round band. By direction and band, the masses run from about 1.7 to 14 or more, so one mass stands for them only roughly. The polaron's binding and mass count as no value, since so strongly coupled a carrier may well trap itself and hop, which a large polaron's model doesn't describe. The conductivity mass and the polaron's mass are unsure, since they depend on how the band is interpolated and averaged between the calculated directions. Another valley at a point near k = (0.45, 0.45, 0), 0.06 eV further from the gap, is left out.", "Each band within 0.12 eV of an edge is calculated out to 0.4 Å⁻¹ from it, and interpolated smoothly between the calculated directions. The conductivity mass is from the carriers' mean squared speed in those bands, by Boltzmann's weights. Their kT is set to two fifths of the phonons' energy, so that a parabolic band's current would be carried at that energy.", "For the coupling and the range of masses, a band is taken as a parabola in each direction, which understates α and the polaron's mass where it flattens further out. Where it doesn't reach the phonons' energy, the parabola is fitted where it comes nearest to that, and is rough. In the coupling, a split-off band counts by its Boltzmann factor at 300 K, or is left out if it's over 0.04 eV away and flat in some direction. A polaron's mass is the conductivity mass times the factor that Feynman's whole solution gives for the ellipsoid that best fits its band."]}, "run_times": {"this_property": ["Our DFT code, r²SCAN DFPT Γ-point phonons, permittivity and Born charges with their ground state (14 atoms, 50 k-points, 144-point k-mesh for the field's response in a reduced basis, 288-point k-mesh for the sum of the electric susceptibility): 2.8 min on 16 vCPUs (AMD EPYC).", "Our DFT code, r²SCAN single point with band energies, 5 runs (14 atoms, 50 k-points): from 8 s (bands at 1 k-point) to 12 s (bands at 49 k-points) on 4 vCPUs (AMD EPYC), summing to 45 s.", "Our DFT code, r²SCAN single point with band energies (14 atoms, 50 k-points, bands at 99 k-points): 10 s on 16 vCPUs (AMD EPYC).", "Our DFT code, r²SCAN single point with band energies (14 atoms, 50 k-points, bands at 169 k-points): 8 s on 16 vCPUs (Intel Xeon).", "Together these used 52 vCPU-minutes."]}}